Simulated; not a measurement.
{"formula": "Sr6MgZn5", "space_group": "Cmmm", "property": "plasma frequency and Fermi velocity", "method": {"name": "r²SCAN", "program": "The DFT code and BoltzTraP2 26.3.1", "known_error": "In our tests on 28 metals, its plasma frequencies missed the measured ones by 13% in the median and were mostly too high, most of all in the magnets Fe and FeSn, at 1.7 and 2.6 times the measured."}, "notes": ["BoltzTraP2 interpolated the bands from 4632 irreducible k-points. The sums over the Fermi surface are at 300 K, without spin–orbit coupling. The plasma frequency is Drude's, unscreened. All electrons are taken to have one mean free path λ, which isn't calculated. Correlations that make electrons heavier are left out."], "values": {"plasma_frequency_eV": 3.99, "rms_fermi_velocity_1e5_m_per_s": 5.06, "resistivity_times_mean_free_path_1e-16_ohm_m2": 17.6, "lowest_plasma_frequency_eV": 3.93, "highest_plasma_frequency_eV": 4.07, "resistivity_times_mean_free_path_along_best_axis_1e-16_ohm_m2": 17.2, "resistivity_times_mean_free_path_along_worst_axis_1e-16_ohm_m2": 17.8}, "structure": {"cell": {"a": 5.544, "b": 16.673, "c": 7.902}, "sites": [["Sr", "4k", 0, 0, 0.2634], ["Sr", "8n", 0, 0.3288, 0.2543], ["Mg", "2b", 0.5, 0, 0], ["Zn", "2c", 0.5, 0, 0.5], ["Zn", "4i", 0, 0.1556, 0], ["Zn", "4j", 0, 0.1667, 0.5]], "relaxed_in": "r²SCAN", "starting_structure": "a calculated one from the Alexandria database"}, "ground_state": {"method": "r²SCAN", "program": "dft", "energy_above_hull_meV_per_atom": 49, "magnetic_order": "none"}, "notes_on_the_results": {"notes": ["The plasma frequency is 4.07 eV along c, 3.96 along b and 3.93 along a, with a root mean square of 3.99. On their own k-mesh, these sums have 0.72 states per eV and atom at the Fermi level.", "The resistivity times λ is 17.2 × 10⁻¹⁶ Ω m² along c, 17.6 along b and 17.8 along a, with a harmonic mean of 17.6."]}, "run_times": {"this_property": ["r²SCAN single point with band energies, 13 runs (12 atoms, 144 k-points): from 12 s (bands at 108 k-points) to 75 s (bands at 1,734 k-points) on 16 vCPUs (AMD EPYC), summing to 8.4 min.", "BoltzTraP2, band interpolation and Boltzmann transport, 5 runs (12 atoms, 10 bands): from 4 s (45 irreducible k-points) to 21 s (1,734 irreducible k-points) on 4 vCPUs (AMD EPYC), summing to 45 s.", "BoltzTraP2, band interpolation and Boltzmann transport (12 atoms, 10 bands, 4,632 irreducible k-points): 77 s on 32 vCPUs (AMD EPYC).", "Together these used 3.0 vCPU-hours."]}}